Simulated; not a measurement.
{"formula": "Ni2TiGa", "space_group": "Fm-3m", "property": "relaxed structure and ground state", "method": {"name": "LAK", "program": "VASP 6.6.1", "in_general": "The crystal is relaxed with density functional theory in VASP, a plane-wave PAW code, using LAK, a meta-GGA functional, with spin. DFT starts from a learned potential's guess (PET-MAD or PET-OMat) where that lies near the starting structure, and from the starting structure too where the guess goes far. A few collinear magnetic orders are tried wherever a moment survives, and the relaxation keeps the starting symmetry unless such an order lowers it. All this is at 0 K, for perfectly ordered crystals, without zero-point energy, spin–orbit coupling, a Hubbard U or long-range dispersion forces. VASP gives the energies, forces and stresses, and our own optimiser moves the atoms and the cell, with the stress corrected for the finite cutoff."}, "structure": {"cell": {"a": 5.925}, "sites": [["Ni", "8c", 0.25, 0.25, 0.25], ["Ti", "4a", 0, 0, 0], ["Ga", "4b", 0.5, 0.5, 0.5]], "relaxed_in": "LAK", "starting_structure": "a measured one from the Crystallography Open Database", "before_relaxation": {"space_group": "Fm-3m", "cell": {"a": 5.88}, "sites": [["Ni", "8c", 0.25, 0.25, 0.25], ["Ti", "4a", 0, 0, 0], ["Ga", "4b", 0.5, 0.5, 0.5]]}}, "values": {"volume_Å3_per_atom": 13.0, "density_g_per_cm3": 7.5, "formation_energy_eV_per_atom": -0.477, "band_gap_eV": 0.0, "magnetic_order": "antiferromagnetic", "net_spin_moment_μB_per_formula_unit": 0.0, "largest_atomic_spin_moment_μB": 0.53}, "measured": ["Measured at an unlisted temperature: a = 5.880 Å (Dopovidi Akademii Nauk Ukrains'koi RSR, page 1329, 1962; COD 1522461). The relaxed volume is 2.3% larger."], "notes_on_the_results": {"notes": ["Relaxed Ni₂TiGa: space group Fm-3m, 4 atoms in the primitive cell, 13.00 Å³ per atom, 7.50 g/cm³", "Neighbours: Ni has 4 Ti at 2.57 Å, 4 Ga at 2.57 Å and 6 Ni at 2.96 Å. Ti has 8 Ni at 2.57 Å and 6 Ga at 2.96 Å. Ga has 8 Ni at 2.57 Å and 6 Ti at 2.96 Å.", "Formation energy: −0.477 eV per atom, from ferromagnetic fcc Ni (space group Fm-3m), ω-Ti (space group P6/mmm, ferrimagnetic in LAK, unlike the real metal; LAK puts this form 16 meV per atom lower than hcp Ti) and α-Ga (space group Cmce).", "Magnetism: antiferromagnetic, with no net moment. Spins are opposed in half of the Ni–Ni pairs at 2.96 Å and in half at 4.19 Å. The spins form (111) layers 1.7 Å apart, two up and two down. The moments within atomic spheres, whose radii are about 0.4 of each atom's shortest bond and so grow with it, are Ni ±0.53, Ti ±0.04 μB.", "This is the lowest state found from seven collinear starts. On the structure relaxed from parallel spins, rougher runs with fewer k-points give the states these energies in meV per Ni, by the share of Ni–Ni pairs that are opposed: this order (half at 2.96 Å), −5.2; parallel (0.3 μB on Ni), 0; no moments, +6.2; 2/3 at 2.96 Å (0.2 μB on Ni), +7.8. With each relaxed and with the full k-points, this state lies 13.6 meV per Ni below parallel spins. The list leaves out further states, from +1.5 up.", "This order strains the crystal by up to 0.5% and shifts atoms by up to 0.05 Å, which is averaged out in the structure above.", "Band gap (LAK): none, so it is a metal. The density of states at the Fermi level, averaged over about 0.1 eV, is 0.36 per eV per atom."]}, "run_times": {"this_calculation": ["VASP, LAK single point, 10 runs (light settings): from 49 s (4 atoms, 432 k-points) to 13 min (8 atoms, 216 k-points, spin-polarised) on 4 vCPUs (AMD EPYC), summing to 54 min.", "VASP, LAK single point (8 atoms, 1,372 k-points, spin-polarised): 36 min on 16 vCPUs (AMD EPYC).", "The learned potential PET-OMat, finite-difference Hessian to precondition DFT's relaxation, 4 runs: from 6 s to 7 s (both of those: 4 atoms) on 4 vCPUs (Intel Xeon), summing to 27 s.", "VASP, LAK relaxation (4 atoms, 7×7×7 k-mesh, spin-polarised, 3 steps): 4.3 min on 4 vCPUs (AMD EPYC).", "VASP, LAK relaxation, 4 runs: from 3.5 min (4 atoms, 14×14×14 k-mesh, 3 steps) to 31 min (8 atoms, 196 k-points, spin-polarised, 7 steps) on 16 vCPUs, summing to 54 min.", "VASP, LAK single point with band energies (8 atoms, 1,372 k-points, bands at 150 k-points, spin-polarised): 29 min on 16 vCPUs (Intel Xeon).", "Together these used 36 vCPU-hours."]}}